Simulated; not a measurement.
{"formula": "Ba2CaAg2CuF14", "space_group": "C2/c", "property": "refractive index and optical absorption", "method": {"name": "r²SCAN by independent particles, moved to HSE06's gap, without excitons, local fields, phonons or spin–orbit coupling", "program": "dft", "known_error": "We have no test on magnets, and in our tests on 54 other crystals with direct gaps over 1.2 eV, it missed the refractive index measured below the gap by 3% on average."}, "notes": ["HSE06 can hold up moments and open a false gap in a compound of more than divalent copper that is really a metal.", "The onsets share the error of HSE06's gap. In our tests on 44 magnetic insulators of 3d metals, HSE06 missed the measured gap, mostly an edge of absorption, by 0.7 eV on average, and was usually too wide.", "The remaining notes are on the crystal's structure and ground state.", "r²SCAN can choose the wrong magnetic order, or give one to a crystal that really has none."], "caution": "Some of these results are doubtful; see the notes after them.", "structure": {"cell": {"a": 13.713, "b": 5.441, "c": 15.078, "beta": 90.8}, "sites": [["Ag", "8f", 0.1154, 0.4772, 0.3766], ["Ba", "8f", 0.1956, 0.4395, 0.1224], ["Ca", "4e", 0, 0.9274, 0.25], ["Cu", "4a", 0, 0, 0], ["F", "8f", 0.0223, 0.4201, 0.6635], ["F", "8f", 0.0441, 0.0782, 0.1151], ["F", "8f", 0.0786, 0.2894, 0.4949], ["F", "8f", 0.1166, 0.1977, 0.958], ["F", "8f", 0.1314, 0.1858, 0.2835], ["F", "8f", 0.1641, 0.2907, 0.7746], ["F", "8f", 0.2433, 0.0689, 0.5811]], "relaxed_in": "r²SCAN", "starting_structure": "a calculated one from the Materials Project"}, "values": {"refractive_index_at_long_wavelengths": 2.66, "electronic_permittivity": 7.09, "refractive_index_at_589_nm": 1.91, "refractive_index_at_589_nm_by_polarisation": {"at 38° from c": 1.83, "at 25° from b": 2.01, "at 36° from a": 1.97}, "birefringence_at_long_wavelengths": 1.291, "birefringence_at_589_nm": 0.183, "abbe_number": null, "onset_of_direct_absorption_at_1_per_μm_eV": 0.9, "onset_above_band_gap_eV": 0.01, "onset_of_direct_absorption_at_10_per_μm_eV": 0.9, "direct_absorption_at_589_nm_per_μm": 15, "efficiency_of_an_ideal_solar_cell_0.5_μm_thick_by_direct_absorption_percent": 23.7}, "ground_state": {"method": "r²SCAN", "program": "dft", "energy_above_hull_meV_per_atom": 42, "magnetic_order": "antiferromagnetic"}, "notes_on_the_results": {"notes": ["Every transition is moved up by 0.64 eV, which makes the least direct gap 0.90 eV, as in HSE06. That is also its band gap.", "The transition across r²SCAN's least direct gap is weak: its Kane energy 2|p|²/m is 0.06 eV, as a mean over polarisations. Several states lie at each end, and the Kane energy is summed over those at one end. No transition at that point up to 3.0 eV higher has a mean Kane energy of 1 eV. But absorption is strong just above that gap, so the transition across the least direct gap doesn't describe the edge.", "Some polarisation reaches 1 per μm at 0.90 eV, and at 1.49 eV all of them do, a spread of 0.58 eV. The first polarisation lies along b and the last at 41° from a, 84° apart. In between, the strongest absorption falls back to 0.43 per μm, at 1.39 eV.", "Up to 8 eV, the mean ε₂, smoothed by 0.1 eV, has peaks of 0.95 at 1.5 eV, 0.92 at 2.1 eV and 3.2 at 3.9 eV.", "Light of 589 nm lies above the direct gap, so the index there is the real part of a complex one, which we haven't tested and which can change fast with the wavelength. The mean index rises by 0.0637 from 656 to 486 nm, for an Abbe number of 12.9, which doesn't count, since the crystal absorbs at or near those wavelengths.", "Sunlight (AM1.5G) offers 52.1 mA/cm² above the band gap of 0.90 eV, of which a film 500 nm thick on a mirror, with no reflection at its front, absorbs 42.5. With only the radiative loss of a perfect absorber with that gap, a film's efficiency would be 23.7%. That is as uncertain as the absorption near the edge.", "The shift exceeds the gap that it corrects, so the strength of the absorption near the edge is uncertain. Where that absorption is strong, the index is uncertain too, even at long wavelengths. In a magnet one shift for all transitions is crude, and those within an ion's own shell, which colour many such crystals, are missing. Its magnetic order, with its orbitals, has less symmetry than the given structure, and so adds to any difference between polarisations. Domains, or warmth, would average that part out.", "The remaining notes are on the crystal's structure and ground state.", "The crystal's relaxation began in space group Cc with 40 atoms in the primitive cell, and ended within 0.03 Å of the higher symmetry of space group C2/c.", "Without a U, the gap in r²SCAN of a compound with moments on an open d shell can be several times too narrow."]}, "run_times": {"this_property": ["HSE06 single point with band energies, 3 runs (80 atoms, 6 k-points, spin-polarised): from 4.0 min (bands at 3 k-points) to 7.7 min (bands at 7 k-points) on 32 vCPUs, summing to 16 min.", "PBEsol+U single point, 2 runs (80 atoms, 4 k-points, spin-polarised): 13 to 22 s each on 16 vCPUs (AMD EPYC).", "PBEsol+U search for the lowest filling of the orbitals (80 atoms, 4 k-points, spin-polarised, light settings): 74 s on 16 vCPUs (AMD EPYC).", "r²SCAN single point with independent-particle optics (80 atoms, 96 k-points, 669 bands, k·p interpolation between the k-points, spin-polarised): 37 min on 32 vCPUs (Intel Xeon).", "r²SCAN single point with independent-particle optics (80 atoms, 96 k-points, 1 k-point for the optics, 151 empty bands, spin-polarised): 16 min on 32 vCPUs (AMD EPYC).", "Together these used 38 vCPU-hours."]}}